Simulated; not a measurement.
{"formula": "Y2MgIr5B2", "space_group": "P4/mbm", "property": "electric field gradients and quadrupole couplings", "method": {"name": "r²SCAN", "program": "dft", "known_error": "These runs use's own PAW data, which differ from the ground state's."}, "notes": ["The gradients are for atoms at rest. Vzz is the tensor's principal value of largest size. A coupling is the size of eQVzz/h, for the isotope's tabulated quadrupole moment Q (Stone, IAEA, INDC(NDS)-0833, 2021). A site's number counts its element's sites in the structure's order.", "Spin–orbit coupling is left out, which can move the gradients at and beside Ir. In our tests it moved some heavy elements' by next to nothing, and Bi's in Bi₂Se₃ by over half."], "caution": "Some of these results are doubtful; see the notes after them.", "structure": {"cell": {"a": 9.725, "c": 3.093}, "sites": [["Y", "4g", 0.1785, 0.6785, 0], ["Mg", "2a", 0, 0, 0], ["Ir", "2c", 0, 0.5, 0.5], ["Ir", "8j", 0.0681, 0.2245, 0.5], ["B", "4g", 0.3776, 0.8776, 0]], "relaxed_in": "r²SCAN", "starting_structure": "a calculated one from the Alexandria database"}, "values": {"sites": {"Y": {"Vzz_1e21_V_per_m2": 9.89, "asymmetry": 0.16}, "Mg": {"Vzz_1e21_V_per_m2": 0.46, "asymmetry": 0.0, "isotope": "25Mg", "quadrupole_coupling_size_MHz": 2.22, "highest_NQR_line_MHz": 0.667}, "Ir1": {"Vzz_1e21_V_per_m2": 18.6, "asymmetry": 0.83, "Vzz_axis": "along c", "isotope": "191Ir", "quadrupole_coupling_size_MHz": 368, "highest_NQR_line_MHz": 204}, "Ir2": {"Vzz_1e21_V_per_m2": 6.53, "asymmetry": 0.91, "Vzz_axis": "at right angles to c", "isotope": "191Ir", "quadrupole_coupling_size_MHz": 129, "highest_NQR_line_MHz": 72.9}, "B": {"Vzz_1e21_V_per_m2": 0.28, "asymmetry": 0.5, "isotope": "11B", "quadrupole_coupling_size_MHz": 0.279, "highest_NQR_line_MHz": 0.145}}}, "ground_state": {"method": "r²SCAN", "program": "dft", "energy_above_hull_meV_per_atom": 25, "magnetic_order": "none"}, "notes_on_the_results": {"notes": ["At Ir2, a coarser mesh of k-points changes the gradient by 18%.", "By Löwdin's projections in the DFT code, Ir1's d orbitals hold 7.89 electrons, and dxy + dx²−y² − (dxz + dyz)/2 − dz² is +0.12, with z along the axis of Vzz; Ir2's d orbitals hold 8.06 electrons, and dxy + dx²−y² − (dxz + dyz)/2 − dz² is −0.14, with z along the axis of Vzz. These counts move charge from anions to cations, so they compare only between sites with like neighbours, and to about 0.03 electron. A positive imbalance makes Vzz more positive, but uneven p orbitals, which aren't counted, often outweigh it.", "The gradient at Ir1 and Ir2 is less sure than the known error says.", "At Y, Mg and B, a coarser mesh of k-points may change the gradient by up to a quarter, or by 0.04 × 10²¹ V/m² where it is small.", "Where the asymmetry is near 1, Vzz's sign and axis say little."]}, "run_times": {"this_property": ["r²SCAN single point with electric field gradients (20 atoms, 650 k-points): 74 s on 4 vCPUs (Intel Xeon).", "r²SCAN single point with electric field gradients on a coarser k-mesh as a check (20 atoms, 288 k-points): 71 s on 4 vCPUs (Intel Xeon).", "r²SCAN single point (20 atoms, 288 k-points): 23 s on 16 vCPUs (Intel Xeon).", "Together these used 16 vCPU-minutes."]}}